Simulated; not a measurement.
{"formula": "TaNbFe4", "space_group": "F-43m", "property": "magnetic moments under pressure", "method": {"name": "r²SCAN, from cells of slightly less and more volume with the shape and atoms relaxed, at 0 K", "program": "dft", "known_error": "In our tests of r²SCAN on three strongly magnetic metals, the net moment's fall with pressure was within 12% of the measured one in two of them, but three times too small in YFe₂, and in 29 crystals whose d ln m/d ln V was 1 or more, another meta-GGA found no magnetic order in half, and typically differed by a factor of two in the rest."}, "notes": ["The values leave out spin–orbit coupling.", "The remaining notes are on the crystal's structure and ground state.", "r²SCAN puts the magnetic metals Cr, Fe and Co too low in energy beside many of their compounds, so one that has been made can seem unstable, most of all where that element is among its competing phases.", "r²SCAN can give a metal moments that are too large, or that the real one lacks, and can choose the wrong order."], "values": {"log_moment_slope_with_log_volume": 1.18, "hydrostatic_bulk_modulus_GPa": 191}, "structure": {"cell": {"a": 6.874}, "sites": [["Ta", "4a", 0, 0, 0], ["Nb", "4c", 0.25, 0.25, 0.25], ["Fe", "16e", 0.6249, 0.6249, 0.6249]], "relaxed_in": "r²SCAN", "starting_structure": "a calculated one from the Alexandria database"}, "ground_state": {"method": "r²SCAN", "program": "dft", "energy_above_hull_meV_per_atom": 6, "magnetic_order": "ferromagnetic"}, "notes_on_the_results": {"notes": ["With 2% less and more volume (steps of 0.02 in ln V), and the shape and atoms relaxed, in the same magnetic order, the pressure changes by +3.96 and −3.70 GPa, which is a bulk modulus of 191 GPa.", "The integral of the spin density's size, which is 1.85 μB per atom, changes by −2.40% when squeezed and by +2.30% when stretched, so d ln m/d ln V is 1.18. The net moment changes by −0.184 and +0.144 μB per formula unit."]}, "run_times": {"this_property": ["r²SCAN relaxation in a fixed cell, 3 runs (6 atoms, 10×10×10 k-mesh, spin-polarised): from 6 s to 11 s (both of those: 1 step) on 16 vCPUs, summing to 23 s."]}}